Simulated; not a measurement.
{"formula": "CaAuO2", "space_group": "C2/m", "property": "effective masses", "method": {"name": "r²SCAN without spin–orbit coupling or phonons, as the bare bands' conductivity masses, averaged over each edge's carriers at 300 K", "program": "The DFT code and BoltzTraP2 26.3.1", "known_error": "We have no test on the edges of a gap that may lie between d levels, whose masses depend strongly on the functional."}, "notes": ["A carrier's mass is the harmonic mean over directions.", "The distance to the next band is the least at one k-point, among the states within 0.1 eV of the edge.", "Spin–orbit coupling on its heavy atoms can change the masses markedly.", "Coordinates of k are in the reciprocal axes of the conventional cell.", "The remaining notes are on the crystal's structure and ground state.", "In our tests on compounds of Rh, Ir, Pd, Pt or Au with oxygen or a halogen, the gap in r²SCAN was typically 30 to 50% narrower than HSE06's, which may itself be too wide."], "values": {"electron_mass_mₑ": 0.45, "electron_masses_by_direction_mₑ": {"at 7° from [101]": 0.27, "along b": 0.42, "at 30° from [10−1]": 1.7}, "electron_density_of_states_mass_mₑ": 0.9, "effective_density_of_conduction_states_at_300_K_per_cm3": 2.1e+19, "conduction_bottom_at": "zone-boundary point k = (0.5, 0.5, 0.5)", "distance_to_the_next_conduction_band_eV": 2.44, "hole_mass_mₑ": 0.69, "hole_masses_by_direction_mₑ": {"along b": 0.34, "at 30° from the normal to the ab plane": 0.91, "at 3° from [101]": 2.7}, "hole_density_of_states_mass_mₑ": 2.4, "effective_density_of_valence_states_at_300_K_per_cm3": 9.1e+19, "valence_top_at": "near k = (0.12, 0.61, −0.46)", "distance_to_the_next_valence_band_eV": 0.46}, "structure": {"cell": {"a": 6.838, "b": 9.552, "c": 3.443, "beta": 89.82}, "sites": [["Ca", "4e", 0.25, 0.25, 0], ["Au", "2c", 0, 0, 0.5], ["Au", "2d", 0, 0.5, 0.5], ["O", "4h", 0, 0.213, 0.5], ["O", "4i", 0.2497, 0, 0.8154]], "relaxed_in": "r²SCAN", "starting_structure": "a calculated one from the Alexandria database"}, "ground_state": {"method": "r²SCAN", "program": "dft", "energy_above_hull_meV_per_atom": 84, "magnetic_order": "none"}, "run_times": {"this_property": ["r²SCAN single point with band energies, 2 runs (8 atoms, 96 k-points): 7 s (bands at 1 k-point) and 12 s (bands at 131 k-points) on 4 vCPUs (AMD EPYC).", "r²SCAN single point with band energies, 4 runs (8 atoms, 96 k-points): from 6 s (bands at 262 k-points) to 8 s (bands at 320 k-points) on 16 vCPUs (AMD EPYC), summing to 28 s.", "BoltzTraP2, band interpolation and Boltzmann transport (8 atoms, 3 bands, 648 irreducible k-points): 10 s on 4 vCPUs (AMD EPYC).", "Together these used 9.4 vCPU-minutes."]}}